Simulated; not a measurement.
{"property": "hyperfine couplings of a paramagnetic defect, as ESR and ENDOR would see them", "host": "bixbyite Y₂O₃", "formula": "Y2O3", "defect": "F on a site of O", "symbol": "F_O", "charge": 0, "spin_S": "1/2", "method": "Every coupling is calculated by DFT, and not measured, in the plane-wave PAW program VASP 6.6.1 (a patched build), with the tensors as in Szász, Hornos, Marsman and Gali (Phys. Rev. B 88, 075202). Each is under its method's name: the screened hybrid HSE06; DD-PBE0, an unscreened hybrid with a share of 1/ε∞ = 0.267 of exact exchange (with ε∞ from r²SCAN in our DFT code); the meta-GGA r²SCAN; or the GGA PBEsol. With less exact exchange a trapped carrier tends to spread further. The cell has 160 sites, on r²SCAN's lattice from our DFT code, with the Γ point alone, a cutoff of 400 eV and the PAW files F, O and Y_sv. The starting structure and the spin came from an earlier search over sites, shapes and spins, in r²SCAN and HSE06 in our DFT code. HSE06 relaxed it at that spin, aiming at forces under 0.05 eV/Å. Each method was then made self-consistent at that one structure and spin, from HSE06's orbitals. The contact term includes VASP's perturbative term for the core's polarisation at F and O, which VASP finds with a GGA's potential in every method. It leaves out the frozen core's polarisation at Y. The calculation is scalar-relativistic, with no spin–orbit coupling, and so has no g shift and no orbital term. It has no vibrations either. Nuclear spins, moments and abundances are from EasySpin's table, after Stone (IAEA INDC(NDS)-0658 and 0650).", "lab_check": "Couplings of a host's own d metal, or of a guest like it, with spin in its d shell are hardly checked, and may be as poor as those of other transition metals. For transition-metal guests' own nuclei, the method missed its check against 28 measured couplings: HSE06's median error in a coupling's size was 39%, with 8 within 30%. DD-PBE0's was 39%, r²SCAN's 51% and PBEsol's 48%. Even the 16 d³ and d⁵ ions of V to Fe, which have little orbital moment, were all too small in size in HSE06, by 30 to 57%. The 5 d⁷ and d⁸ ions of Co, Ni and Cu, whose orbital term is left out, were all too large, by 15 to 216%. For nuclei other than transition-metal guests' own, the method passed its check against 73 measured couplings of 45 centres: HSE06's median error in a coupling's size was 7%, with 65 within 30%. DD-PBE0's was 7%, r²SCAN's 10% and PBEsol's 19%. HSE06's median error in 16 measured quadrupole couplings' sizes was 8%, and 58 of 71 centres had the point group of their source's model. Signs weren't checked, and many of the measured values were read from abstracts or from others' tables. Another 8 measured centres have no finished calculation.", "known_error": "In tests in HSE06 on a few centres, the largest coupling of the atom with the most spin changed by up to 7% in a cell twice as large (5 centres, in SiC, AlN, Si₃N₄ and HfO₂), by up to 3% with a higher cutoff and finer grids (9 centres), and by under 1% when relaxed further (10). In the first two of those tests, weaker couplings changed by up to 11% and 6%. All of those were at the Γ point. For five more centres in smaller cells of InGaZnO₄, In₂O₃ and ZnO, three of them at a mean-value point, the higher cutoff and finer grids changed none by over 4%. In narrower gaps the spin reaches further, and the errors are larger: for Se⁺ in Si, in PBEsol, 512 sites on a mesh changed the nearest Si's coupling by about 20%, and a weaker one by over a factor of two. Each PAW file was tested on a few small radicals or free ions, against all-electron X2C in PySCF in the same functional, with the coupling's operator by our own code. Each isotope below has VASP's error in a for the worst test with s-like spin, and for the worst with pure p or d spin, whose a comes from polarisation alone, where there was such a test. Those errors are percentages of the all-electron HSE06 value, and a positive one lies on the side away from zero. With p or d spin, much of r²SCAN's and PBEsol's difference from HSE06 in a is this error in the core's treatment, so b and the atoms' spins compare the functionals more fairly. The field gradients weren't tested in that way. Quadrupole couplings of B, Zn, Ga, Ge and In may be somewhat off. Searching 61 defects again, with three times the random moves, found a lower state at 7 of their 183 stable charges (4%).", "definitions": "Couplings are for H = S·A·I, with the state's whole spin S, and include the sign of the isotope's magnetic moment. The isotropic part a is the contact term. The axial part b is half of the dipolar principal value of largest size, so an axial tensor has a + 2b along its axis and a − b across it. At g = 2, 28.0 MHz splits a line by 1 mT. Vzz is the electric field gradient's principal value of largest size, and η is |Vxx − Vyy|/|Vzz|. In the methods other than HSE06, b and Vzz are from the principal values whose axes lie nearest to HSE06's. An atom's spin is the net spin, in electrons, of all the space that is nearer to it than to any other atom, so a vacancy's is shared among its neighbours. The parts by angular momentum are those within its PAW sphere, which misses much of a diffuse orbital and can take in some of a neighbour's. Places are in Å from the defect's middle. They and the axes are in the Cartesian frame of the primitive cell below. A small v is a vacancy.", "notes": ["In the search this charge was never the lowest, at any Fermi level in the gap, so it would be seen only out of equilibrium, as after light or irradiation.", "Spin lies in the d shell of Y. Except in high-spin d⁵ and octahedral d³, the missing orbital term can change its couplings by up to a factor of three, or even their sign."], "structure_in_HSE06": {"in_words": "One F lies on a 4-fold site of O, with 4 Y at 2.33 to 2.60 Å and 4 O at 2.87 to 2.94 Å.", "atoms_as_element_x_y_z_spin": ["F 0.00 0.00 0.00 0.01", "Y 1.71 -1.03 1.20 0.00", "Y -1.46 -0.99 -1.60 0.00", "Y 1.30 1.39 -1.55 0.00", "Y -1.57 1.87 0.91 0.23", "O 2.82 0.52 -0.13 0.00", "O -2.83 0.44 -0.46 0.00", "O -0.33 0.53 -2.86 0.00", "O 0.07 2.90 -0.45 0.00", "O 0.03 -2.01 2.27 0.00"]}, "spin_on_all_atoms_by_element": {"HSE06": {"F": 0.01, "O": 0.37, "Y": 0.63}, "DD-PBE0": {"F": 0.01, "O": 0.37, "Y": 0.62}, "r²SCAN": {"F": 0.01, "O": 0.37, "Y": 0.62}, "PBEsol": {"F": 0.01, "O": 0.38, "Y": 0.61}}, "isotopes": {"¹⁹F": {"I": "1/2", "γ/2π_MHz/T": 40.078, "natural_abundance_percent": 100.0, "tests_on_radicals": {"with s-like spin": {"all_electron_a_in_HSE06_MHz": 999, "VASP's_error_percent": {"HSE06": -1, "r²SCAN": 7, "PBEsol": 0}}, "with pure p spin": {"all_electron_a_in_HSE06_MHz": 153, "VASP's_error_percent": {"HSE06": 32, "r²SCAN": 205, "PBEsol": 59}}, "VASP's_error_in_b_in_HSE06_percent": 1}}, "⁸⁹Y": {"I": "1/2", "γ/2π_MHz/T": -2.095, "natural_abundance_percent": 100.0, "tests_on_radicals": {"with pure d spin": "none", "with s-like spin": {"all_electron_a_in_HSE06_MHz": -782, "VASP's_error_percent": {"HSE06": 3, "r²SCAN": 4, "PBEsol": 3}}, "VASP's_error_in_b_in_HSE06_percent": 8}}, "¹⁷O": {"I": "5/2", "γ/2π_MHz/T": -5.774, "Q_barn": -0.0256, "natural_abundance_percent": 0.038, "tests_on_radicals": {"with s-like spin": {"all_electron_a_in_HSE06_MHz": -275, "VASP's_error_percent": {"HSE06": 3, "r²SCAN": 15, "PBEsol": 6}}, "with pure p spin": {"all_electron_a_in_HSE06_MHz": -58.8, "VASP's_error_percent": {"HSE06": 5, "r²SCAN": 69, "PBEsol": 19}}, "VASP's_error_in_b_in_HSE06_percent": 2}}}, "about_the_shells": "No symmetry was imposed on the runs. The approximate point group has those of the crystal's operations that keep the nearby atoms within 0.07 Å (0.2 Å in a flexible network, if its bonds match), and the main spins and their couplings within 15%, in HSE06 or on a mesh if one was run. Spins and tensors are averaged over it, since the supercell and its k-point often have less symmetry than the defect. Where they split like nuclei by more than that, the group found is too low. A shell is the nuclei of one element that lie about as far from the defect's middle and whose principal values match within about 5% of the largest, by symmetry or by chance. Its values are their mean, and its place, neighbours and axis are those of one of them. Only the defect's own atoms, those with the most spin and the most strongly coupled are given, and none that lies nearly as close to the defect's image in the next cell. The values are for one frozen structure, whose spin can be gathered on fewer atoms than ESR finds. A real centre that hops or tunnels between like distortions shows their average, and one on another of the host's sites may differ.", "approximate_point_group": "C1", "shells": [{"nucleus": "¹⁹F", "count": 1, "role": "the defect's own", "place_Å": "0.00 0.00 0.00", "from_the_nearest_atom_with_the_most_spin_Å": 2.6, "neighbours": "4 Y at 2.33 to 2.60 Å", "spin_on_each_atom": {"HSE06": 0.009, "DD-PBE0": 0.008, "r²SCAN": 0.009, "PBEsol": 0.011}, "spin_in_its_sphere_in_HSE06": {"s": 0.001, "p": 0.002}, "isotropic_a_MHz": {"HSE06": 75.9, "DD-PBE0": 73.6, "r²SCAN": 86.4, "PBEsol": 109}, "core's_part_of_a_in_HSE06_MHz": -1.53, "axial_b_MHz": {"HSE06": 5.12, "DD-PBE0": 5.17, "r²SCAN": 5.77, "PBEsol": 4.99}, "principal_values_in_HSE06_MHz": [86.1, 70.9, 70.6], "axis_of_b_in_HSE06": "-0.58 0.77 0.26"}, {"nucleus": "⁸⁹Y", "count": 1, "role": "the one with the most spin in HSE06", "place_Å": "-1.57 1.87 0.91", "neighbours": "5 O at 2.21 to 2.37 Å and 1 F at 2.60 Å", "spin_on_each_atom": {"HSE06": 0.228, "DD-PBE0": 0.229, "r²SCAN": 0.225, "PBEsol": 0.208}, "spin_in_its_sphere_in_HSE06": {"s": 0.015, "p": 0.027, "d": 0.119, "f": 0.004}, "isotropic_a_MHz": {"HSE06": -67.4, "DD-PBE0": -67.9, "r²SCAN": -62.8, "PBEsol": -67.8}, "axial_b_MHz": {"HSE06": -2.97, "DD-PBE0": -3.04, "r²SCAN": -2.94, "PBEsol": -2.69}, "principal_values_in_HSE06_MHz": [-73.3, -65.3, -63.6], "axis_of_b_in_HSE06": "0.69 -0.42 -0.59"}, {"nucleus": "⁸⁹Y", "count": 1, "place_Å": "-1.44 4.27 3.73", "from_the_nearest_atom_with_the_most_spin_Å": 3.71, "neighbours": "6 O at 2.28 to 2.34 Å", "spin_on_each_atom": {"HSE06": 0.115, "DD-PBE0": 0.114, "r²SCAN": 0.115, "PBEsol": 0.114}, "spin_in_its_sphere_in_HSE06": {"s": 0.006, "p": 0.012, "d": 0.06, "f": 0.002}, "isotropic_a_MHz": {"HSE06": -26.2, "DD-PBE0": -26.1, "r²SCAN": -24.0, "PBEsol": -31.9}, "axial_b_MHz": {"HSE06": -1.4, "DD-PBE0": -1.44, "r²SCAN": -1.35, "PBEsol": -1.3}, "principal_values_in_HSE06_MHz": [-29.0, -24.8, -24.7], "axis_of_b_in_HSE06": "0.55 0.58 0.60"}, {"nucleus": "⁸⁹Y", "count": 1, "place_Å": "-4.34 4.26 1.21", "from_the_nearest_atom_with_the_most_spin_Å": 3.67, "neighbours": "6 O at 2.24 to 2.37 Å", "spin_on_each_atom": {"HSE06": 0.131, "DD-PBE0": 0.132, "r²SCAN": 0.128, "PBEsol": 0.121}, "spin_in_its_sphere_in_HSE06": {"s": 0.005, "p": 0.02, "d": 0.062, "f": 0.004}, "isotropic_a_MHz": {"HSE06": -21.3, "DD-PBE0": -21.6, "r²SCAN": -18.5, "PBEsol": -22.4}, "axial_b_MHz": {"HSE06": -2.77, "DD-PBE0": -2.82, "r²SCAN": -2.92, "PBEsol": -2.49}, "principal_values_in_HSE06_MHz": [-26.9, -19.1, -18.0], "axis_of_b_in_HSE06": "-0.50 0.71 -0.50"}, {"nucleus": "⁸⁹Y", "count": 1, "place_Å": "-3.97 1.38 3.72", "from_the_nearest_atom_with_the_most_spin_Å": 3.72, "neighbours": "6 O at 2.24 to 2.37 Å", "spin_on_each_atom": {"HSE06": 0.124, "DD-PBE0": 0.124, "r²SCAN": 0.121, "PBEsol": 0.114}, "spin_in_its_sphere_in_HSE06": {"s": 0.005, "p": 0.02, "d": 0.057, "f": 0.004}, "isotropic_a_MHz": {"HSE06": -21.1, "DD-PBE0": -21.3, "r²SCAN": -18.4, "PBEsol": -22.6}, "axial_b_MHz": {"HSE06": -2.69, "DD-PBE0": -2.74, "r²SCAN": -2.85, "PBEsol": -2.43}, "principal_values_in_HSE06_MHz": [-26.5, -18.9, -17.9], "axis_of_b_in_HSE06": "-0.51 -0.49 0.71"}, {"nucleus": "¹⁷O", "count": 1, "place_Å": "-5.30 2.95 2.80", "from_the_nearest_atom_with_the_most_spin_Å": 4.32, "neighbours": "4 Y at 2.21 to 2.29 Å", "spin_on_each_atom": {"HSE06": 0.064, "DD-PBE0": 0.065, "r²SCAN": 0.063, "PBEsol": 0.057}, "spin_in_its_sphere_in_HSE06": {"s": 0.002, "p": 0.014}, "isotropic_a_MHz": {"HSE06": -14.1, "DD-PBE0": -14.5, "r²SCAN": -16.1, "PBEsol": -11.9}, "core's_part_of_a_in_HSE06_MHz": 2.22, "axial_b_MHz": {"HSE06": -3.47, "DD-PBE0": -3.56, "r²SCAN": -3.86, "PBEsol": -2.93}, "principal_values_in_HSE06_MHz": [-21.0, -10.8, -10.4], "axis_of_b_in_HSE06": "0.93 -0.20 -0.30", "quadrupole_coupling_eQVzz/h_MHz": {"HSE06": -0.87, "DD-PBE0": -0.88, "r²SCAN": -0.93, "PBEsol": -0.86}, "η_in_HSE06": 0.89}, {"nucleus": "¹⁷O", "count": 1, "place_Å": "-2.79 3.38 -0.15", "from_the_nearest_atom_with_the_most_spin_Å": 2.21, "neighbours": "4 Y at 2.21 to 2.29 Å", "spin_on_each_atom": {"HSE06": 0.059, "DD-PBE0": 0.06, "r²SCAN": 0.059, "PBEsol": 0.054}, "spin_in_its_sphere_in_HSE06": {"s": 0.001, "p": 0.013}, "isotropic_a_MHz": {"HSE06": -12.8, "DD-PBE0": -13.2, "r²SCAN": -15.0, "PBEsol": -11.2}, "core's_part_of_a_in_HSE06_MHz": 2.1, "axial_b_MHz": {"HSE06": -3.54, "DD-PBE0": -3.64, "r²SCAN": -3.9, "PBEsol": -3.05}, "principal_values_in_HSE06_MHz": [-19.9, -9.51, -9.07], "axis_of_b_in_HSE06": "-0.23 -0.22 0.95", "quadrupole_coupling_eQVzz/h_MHz": {"HSE06": 0.77, "DD-PBE0": 0.79, "r²SCAN": 0.85, "PBEsol": 0.77}, "η_in_HSE06": 0.84}, {"nucleus": "¹⁷O", "count": 1, "place_Å": "-2.37 0.42 2.39", "from_the_nearest_atom_with_the_most_spin_Å": 2.22, "neighbours": "4 Y at 2.22 to 2.29 Å", "spin_on_each_atom": {"HSE06": 0.057, "DD-PBE0": 0.058, "r²SCAN": 0.056, "PBEsol": 0.051}, "spin_in_its_sphere_in_HSE06": {"s": 0.001, "p": 0.01}, "isotropic_a_MHz": {"HSE06": -12.8, "DD-PBE0": -13.1, "r²SCAN": -14.6, "PBEsol": -11.4}, "core's_part_of_a_in_HSE06_MHz": 1.53, "axial_b_MHz": {"HSE06": -2.89, "DD-PBE0": -2.98, "r²SCAN": -3.21, "PBEsol": -2.32}, "principal_values_in_HSE06_MHz": [-18.5, -10.1, -9.68], "axis_of_b_in_HSE06": "-0.29 0.95 -0.10", "quadrupole_coupling_eQVzz/h_MHz": {"HSE06": -0.96, "DD-PBE0": -0.97, "r²SCAN": -1.05, "PBEsol": -0.96}, "η_in_HSE06": 0.76}], "agreement_between_methods": {"about": "Each is against HSE06. The overlap is 1 − Σ|s − s′|/Σ(|s| + |s′|) over all atoms, and is 1 where their spins are the same. The counts and the mean are over the shells above that have a principal value of 5 MHz or more in HSE06, and the mean is of the changes' sizes, in the principal value whose axis lies nearest to that of HSE06's largest. DD-PBE0 has nearly HSE06's share of exact exchange in this host, so their agreement is little test.", "DD-PBE0": {"overlap_of_the_atoms'_spins": 1.0, "shells_with_the_same_sign_of_a": "8 of 8", "same_strongest_shell": true, "mean_change_in_the_largest_principal_value_percent": 2}, "r²SCAN": {"overlap_of_the_atoms'_spins": 0.98, "shells_with_the_same_sign_of_a": "8 of 8", "same_strongest_shell": true, "mean_change_in_the_largest_principal_value_percent": 11}, "PBEsol": {"overlap_of_the_atoms'_spins": 0.93, "shells_with_the_same_sign_of_a": "8 of 8", "same_strongest_shell": true, "mean_change_in_the_largest_principal_value_percent": 13}}, "host_crystal": {"space_group": "Ia-3", "primitive_cell_Å": ["5.3045 5.3045 5.3045", "5.3045 -5.3045 -5.3045", "-5.3045 5.3045 -5.3045"], "supercell_matrix": [[-1, 1, 0], [0, -1, 1], [1, 2, 1]], "nearest_image_Å": 15}, "run_times": ["a rough start in PBEsol or PBEsol+U, an HSE06 relaxation, and the couplings in HSE06 and then in the three other methods, in VASP (160 atoms): 5,822 s on 32 vCPUs (AMD EPYC)."]}